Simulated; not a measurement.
{"formula": "Rb2LiVS4", "space_group": "Fddd", "property": "Bader charges", "method": {"name": "r²SCAN+rVV10, with Bader's analysis of the density", "program": "our DFT code", "known_error": "In our tests on over 100 crystals, our DFT code's and VASP's mean charges of an element differed by 0.01 e in the median, and by about 0.3 e at most, in perchlorates, where our DFT code's match a calculation with all the electrons."}, "notes": ["A Bader charge is not an oxidation state: in a salt it's usually smaller, and in an alloy it also counts how the atoms share the space.", "Our own script averages the atoms' charges, and gives any maximum of the density on a bond between two like atoms of a non-metal or metalloid to those atoms.", "The remaining notes are on the crystal's structure and ground state.", "The gap in r²SCAN+rVV10 is typically 20 to 30% too narrow, by our tests."], "structure": {"origin_choice": 2, "cell": {"a": 5.786, "b": 13.011, "c": 23.057}, "sites": [["Rb", "16g", 0.125, 0.125, 0.4463], ["Li", "8a", 0.125, 0.125, 0.125], ["V", "8b", 0.125, 0.125, 0.625], ["S", "32h", 0.0923, 0.28, 0.9283]], "relaxed_in": "r²SCAN+rVV10", "starting_structure": "a measured one from the Crystallography Open Database"}, "values": {"mean_charges_e": {"Rb": 0.84, "Li": 0.87, "V": 1.6, "S": -1.04}, "mean_basin_volumes_Å3": {"Rb": 28.4, "Li": 3.4, "V": 9.6, "S": 36.8}}, "ground_state": {"method": "r²SCAN+rVV10", "program": "our DFT code", "energy_above_hull_meV_per_atom": 0, "magnetic_order": "none"}, "run_times": {"this_property": ["Our DFT code, r²SCAN+rVV10 single point with Bader charges (16 atoms, 120 k-points): 14 s on 16 vCPUs (AMD EPYC)."]}}